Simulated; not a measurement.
{"material": "amorphous SiO₂/largely crystalline HfO₂ with an oxide layer of 75% Y and 25% B", "family": "dipole layers between amorphous silica and largely crystalline hafnia", "design": {"dopant": "Y", "codopant": "B", "share": 25}, "added_cations_1e14_per_cm2": {"B": 1.81, "Y": 5.44}, "method": "Learned potentials made this structure. NEP89 quenched the two films, and PET-MAD relaxed them, and then, with every mass set to 25 u, melted the middle of the stack at 5000 K, held it at 3200 K for 4.5 ps, cooled it to 1400 K in 9 ps and then to 100 K, and relaxed it. r²SCAN at 500 eV (PAW, Γ point, dipole correction) then relaxed it for up to 12 steps, towards 0.12 eV/Å. Atoms tagged 0 stayed where the potentials put them, and those tagged 2 moved as one body. The undoped stacks' and crystalline oxides' values were calculated beforehand in the DFT code, with the same PAW files. A threshold shift is the vacuum step of a blank, which is the same stack with a layer of HfO₂, less this stack's.", "check_against_measurements": "This method missed its check: for six elements, differences between mean shifts were 0.32 V off, where 0.25 was allowed and predicting no change gives 0.44. That supports a large change's direction, and not its size. The other quantities are unchecked. No measured shift was compared for B. Measured with Y alone, in other stacks: −0.14 V for 0.1 nm of its oxide, and −0.22 V for 0.7 nm (Zheng et al., IEEE Transactions on Electron Devices, 2022).", "limits": "There is no silicon channel, gate metal or fixed charge, and the layer was put at the interface by hand. The potentials have no explicit long-range electrostatics. PET-MAD's energies favour large dipoles more than r²SCAN's do, so it probably exaggerates differences between layers. The slab's free faces can set its gap. The melt's height is fixed by an assumed volume for each oxide, which the added thickness mostly repeats.", "note": "This is one small glass. Its step scatters from glass to glass by 0.6 to 1.2 V, depending on the layer, so only the mean of many is a prediction. A state's shares are as the DFT code divides it among the atoms, and another division would give other shares.", "zero_of_the_shifts": "The blank only adds HfO₂ to HfO₂, which should shift nothing, yet its vacuum step lies 0.26 ± 0.05 V from that of the stack with no layer, for an unknown cause. So the zero of these shifts is unsure by about that much, and those from the blank were mostly more negative than the measured ones.", "threshold_shift_of_all_cells_V": {"mean": -0.289, "standard_error": 0.069, "cells": 127, "mean_from_the_stack_with_no_layer": -0.021}, "r2SCAN": {"vacuum_step_hafnia_less_silica_eV": -2.712, "slab_gap_eV": 2.26, "highest_filled_state_shares": {"O": 0.95, "Si": 0.05, "Hf": 0.0, "Y": 0.0, "B": 0.0}, "lowest_empty_state_shares": {"O": 0.46, "Si": 0.0, "Hf": 0.52, "Y": 0.02, "B": 0.0}, "threshold_shift_V": 1.916, "largest_force_left_eV_per_angstrom": 0.538, "dopants": {"B": {"effective_coordination_number": 3.29, "oxygen_bond_angstrom": 1.411, "share_of_its_oxygens_on_Si": 0.57, "share_of_its_oxygens_on_Hf": 0.57}, "Y": {"effective_coordination_number": 5.45, "oxygen_bond_angstrom": 2.276, "share_of_its_oxygens_on_Si": 0.29, "share_of_its_oxygens_on_Hf": 0.67}}, "Si_O_Si_bridges": 43, "oxygens_on_one_Si": 11, "O_O_bonds": 0}, "structure_from_the_learned_potentials": {"cell_angstrom": [10.5, 10.5, 29.0], "elements": "O Si O O Si O O O Si O O O Si Si O O Si O O Si Si Si O O O O O O O Si Si O O Si O Si Si O Si O O O O O O O Si O O Si O Si O Si O Si O O O Si O O O Si O O Si Si O O O O O O Hf O O Hf O Hf O Hf O O Hf O O O O O O Hf O O Hf Hf O O Hf O Hf O O O O O O Hf Hf Hf O Hf O Hf Hf O Hf O O O O Hf O O O Hf Hf O O Hf O O O Hf O O Hf O O O Hf O O O Y O Y O B O O O O Y O B Y O Y O O O Y O", "tags": "11101001111001111000000001101101110011010000100011111010011010010000101122212222121121212211212111112211211111222112112211221221122212111222122111111111111111111111", "positions_angstrom": [[1.17, 7.475, 10.655], [2.183, 7.513, 11.987], [6.906, 6.724, 8.704], [5.727, 4.44, 7.365], [5.158, 8.192, 11.689], [9.86, 3.636, 5.966], [4.069, 10.345, 7.704], [8.095, 8.138, 10.614], [0.296, 9.407, 12.898], [6.993, 3.836, 9.731], [6.372, 9.329, 12.044], [3.89, 1.062, 5.362], [5.192, 7.603, 6.15], [6.008, 2.796, 10.441], [3.002, 6.492, 9.49], [1.186, 4.83, 10.107], [1.415, 6.271, 9.471], [2.062, 2.992, 5.714], [9.553, 6.292, 6.124], [6.739, 4.906, 8.523], [4.602, 10.347, 6.159], [10.162, 10.208, 6.592], [0.714, 2.523, 7.902], [4.682, 3.587, 5.278], [3.867, 2.398, 7.62], [7.255, 2.881, 14.022], [0.743, 1.574, 10.247], [0.279, 1.008, 5.794], [8.96, 2.152, 9.551], [7.86, 7.974, 9.023], [3.622, 2.554, 6.001], [9.55, 1.529, 14.464], [4.875, 3.298, 11.464], [8.009, 9.314, 11.688], [6.201, 0.14, 6.326], [4.479, 6.776, 8.993], [5.634, 7.008, 14.364], [9.206, 9.019, 12.816], [4.22, 1.172, 8.646], [3.16, 0.819, 9.898], [7.399, 4.626, 5.39], [4.439, 8.884, 5.452], [8.222, 4.952, 7.837], [5.248, 6.187, 5.355], [5.563, 1.649, 9.365], [1.017, 6.368, 7.831], [5.783, 4.693, 5.773], [9.318, 7.638, 8.459], [2.296, 5.285, 15.571], [8.876, 2.867, 13.79], [6.782, 6.264, 15.25], [2.007, 1.035, 11.077], [1.2, 10.305, 11.903], [8.778, 4.847, 6.29], [2.582, 2.084, 12.149], [7.301, 9.563, 6.829], [8.658, 9.953, 6.05], [9.384, 4.122, 14.732], [3.564, 8.49, 12.048], [10.303, 7.266, 7.215], [6.98, 1.995, 11.464], [10.142, 0.188, 8.146], [4.367, 7.405, 7.52], [8.539, 1.813, 11.08], [7.586, 9.566, 8.432], [0.325, 8.695, 6.561], [10.347, 1.604, 8.913], [0.586, 2.57, 6.286], [9.304, 2.712, 12.231], [6.732, 8.081, 6.427], [1.176, 8.086, 13.174], [8.652, 0.208, 11.196], [8.714, 9.446, 21.708], [5.215, 6.723, 21.907], [1.716, 8.197, 23.293], [3.7, 0.411, 20.118], [3.457, 1.801, 23.717], [10.462, 0.361, 22.187], [5.208, 4.194, 21.711], [10.462, 5.61, 22.194], [8.744, 0.011, 18.05], [5.217, 8.196, 23.298], [0.094, 3.78, 17.988], [2.963, 0.254, 17.481], [6.963, 0.359, 22.194], [5.124, 5.574, 17.783], [6.961, 1.799, 23.722], [3.362, 3.516, 18.232], [10.465, 9.492, 23.66], [1.713, 6.722, 21.905], [5.138, 5.354, 9.39], [10.056, 1.692, 18.187], [1.712, 1.473, 21.901], [8.239, 2.319, 16.989], [8.709, 2.946, 23.298], [1.724, 3.966, 19.336], [3.31, 5.332, 20.084], [5.221, 3.16, 15.863], [4.32, 9.627, 16.116], [8.647, 2.552, 19.438], [1.709, 2.945, 23.294], [6.968, 9.492, 23.67], [7.191, 8.218, 19.09], [0.983, 8.918, 18.21], [3.465, 7.053, 23.717], [5.63, 6.983, 12.754], [5.724, 2.732, 18.608], [7.157, 1.298, 18.368], [0.848, 8.926, 16.261], [3.474, 6.526, 16.94], [10.462, 1.798, 23.718], [3.463, 5.61, 22.192], [8.714, 6.723, 21.906], [4.276, 2.011, 17.137], [2.006, 10.416, 19.289], [8.712, 1.476, 21.905], [1.408, 7.274, 19.625], [10.072, 7.801, 19.95], [3.467, 9.495, 23.668], [10.466, 7.05, 23.721], [10.243, 7.396, 16.11], [8.811, 9.28, 19.666], [5.22, 9.444, 21.712], [5.213, 1.472, 21.908], [6.935, 5.21, 19.934], [8.716, 8.196, 23.295], [6.962, 5.608, 22.195], [0.142, 5.291, 20.062], [5.579, 0.298, 17.492], [3.462, 0.359, 22.191], [6.953, 4.241, 23.672], [1.719, 9.444, 21.707], [10.437, 0.223, 19.96], [5.209, 2.947, 23.296], [7.005, 0.177, 20.065], [1.408, 1.977, 19.098], [5.062, 4.433, 19.459], [8.704, 4.196, 21.714], [6.967, 7.049, 23.722], [1.71, 4.194, 21.711], [8.824, 4.511, 19.424], [10.455, 4.241, 23.668], [3.458, 4.244, 23.669], [3.023, 8.405, 19.586], [7.246, 3.974, 15.922], [0.24, 0.696, 16.428], [0.071, 5.278, 16.233], [4.836, 8.08, 17.485], [3.292, 5.154, 14.595], [5.096, 7.907, 10.108], [1.789, 6.054, 18.026], [4.264, 6.182, 14.945], [8.401, 5.291, 17.559], [6.878, 6.934, 17.449], [5.459, 8.541, 14.89], [10.359, 0.718, 15.109], [4.895, 2.434, 13.615], [4.169, 0.909, 15.223], [2.857, 4.258, 11.367], [0.404, 10.086, 14.465], [3.56, 4.107, 13.824], [2.718, 8.282, 16.004], [5.135, 9.26, 19.489], [2.643, 6.066, 12.463]]}, "structure_after_r2SCAN": {"cell_angstrom": [10.5, 10.5, 29.0], "elements": "O Si O O Si O O O Si O O O Si Si O O Si O O Si Si Si O O O O O O O Si Si O O Si O Si Si O Si O O O O O O O Si O O Si O Si O Si O Si O O O Si O O O Si O O Si Si O O O O O O Hf O O Hf O Hf O Hf O O Hf O O O O O O Hf O O Hf Hf O O Hf O Hf O O O O O O Hf Hf Hf O Hf O Hf Hf O Hf O O O O Hf O O O Hf Hf O O Hf O O O Hf O O Hf O O O Hf O O O Y O Y O B O O O O Y O B Y O Y O O O Y O", "tags": "11101001111001111000000001101101110011010000100011111010011010010000101122212222121121212211212111112211211111222112112211221221122212111222122111111111111111111111", "positions_angstrom": [[1.267, 7.479, 10.626], [2.14, 7.552, 12.014], [6.902, 6.746, 8.654], [5.727, 4.44, 7.365], [5.125, 8.236, 11.579], [9.86, 3.636, 5.966], [4.069, 10.345, 7.704], [8.018, 8.136, 10.583], [0.196, 9.43, 12.715], [6.997, 3.805, 9.707], [6.294, 9.39, 11.952], [3.89, 1.062, 5.362], [5.192, 7.603, 6.15], [5.965, 2.765, 10.333], [3.026, 6.26, 9.499], [1.025, 4.878, 10.15], [1.412, 6.252, 9.447], [2.062, 2.992, 5.714], [9.553, 6.292, 6.124], [6.739, 4.906, 8.523], [4.602, 10.347, 6.159], [10.162, 10.208, 6.592], [0.714, 2.523, 7.902], [4.682, 3.587, 5.278], [3.867, 2.398, 7.62], [7.044, 2.92, 13.792], [0.746, 1.676, 10.251], [0.279, 1.008, 5.794], [8.919, 2.122, 9.457], [7.85, 7.978, 8.983], [3.622, 2.554, 6.001], [9.286, 1.536, 14.234], [4.729, 3.237, 11.228], [7.932, 9.344, 11.609], [6.201, 0.14, 6.326], [4.479, 6.776, 8.993], [5.543, 6.978, 14.083], [9.125, 8.995, 12.721], [4.22, 1.172, 8.646], [3.15, 0.811, 9.867], [7.399, 4.626, 5.39], [4.439, 8.884, 5.452], [8.222, 4.952, 7.837], [5.248, 6.187, 5.355], [5.613, 1.582, 9.272], [1.017, 6.368, 7.831], [5.783, 4.693, 5.773], [9.318, 7.638, 8.459], [2.042, 5.453, 15.06], [8.657, 2.912, 13.59], [6.685, 6.225, 14.935], [1.979, 0.981, 11.006], [1.148, 10.186, 11.656], [8.778, 4.847, 6.29], [2.563, 1.949, 12.141], [7.301, 9.563, 6.829], [8.658, 9.953, 6.05], [9.179, 4.156, 14.503], [3.541, 8.446, 12.081], [10.303, 7.266, 7.215], [6.879, 1.934, 11.378], [10.142, 0.188, 8.146], [4.367, 7.405, 7.52], [8.438, 1.824, 10.967], [7.586, 9.566, 8.432], [0.325, 8.695, 6.561], [10.347, 1.604, 8.913], [0.586, 2.57, 6.286], [9.174, 2.797, 12.058], [6.732, 8.081, 6.427], [1.088, 8.142, 13.134], [8.628, 0.226, 11.152], [8.502, 9.495, 21.312], [5.003, 6.772, 21.511], [1.504, 8.246, 22.897], [3.496, 0.468, 19.721], [3.245, 1.85, 23.321], [10.25, 0.41, 21.791], [4.996, 4.242, 21.314], [10.25, 5.658, 21.798], [8.525, 0.049, 17.676], [5.005, 8.245, 22.902], [-0.133, 3.819, 17.622], [2.742, 0.215, 17.124], [6.751, 0.408, 21.798], [4.997, 5.526, 17.34], [6.749, 1.848, 23.326], [3.139, 3.575, 17.824], [10.253, 9.541, 23.264], [1.501, 6.771, 21.509], [5.22, 5.4, 9.414], [9.838, 1.751, 17.861], [1.5, 1.522, 21.505], [8.001, 2.37, 16.661], [8.497, 2.994, 22.902], [1.511, 4.02, 18.934], [3.108, 5.381, 19.684], [4.975, 3.102, 15.57], [4.172, 9.591, 15.784], [8.409, 2.599, 19.085], [1.497, 2.994, 22.898], [6.756, 9.541, 23.274], [6.994, 8.244, 18.748], [0.802, 8.938, 17.854], [3.252, 7.102, 23.321], [5.637, 6.946, 12.477], [5.454, 2.703, 18.296], [6.934, 1.323, 17.993], [0.723, 8.982, 15.906], [3.286, 6.445, 16.463], [10.249, 1.847, 23.322], [3.251, 5.659, 21.796], [8.502, 6.772, 21.51], [4.021, 1.976, 16.832], [1.793, 10.44, 18.93], [8.5, 1.525, 21.509], [1.215, 7.299, 19.21], [9.906, 7.871, 19.611], [3.255, 9.544, 23.272], [10.254, 7.099, 23.325], [10.058, 7.507, 15.788], [8.603, 9.31, 19.281], [5.008, 9.492, 21.316], [5.001, 1.521, 21.512], [6.712, 5.24, 19.561], [8.504, 8.245, 22.899], [6.75, 5.657, 21.799], [-0.067, 5.349, 19.67], [5.368, 0.266, 17.158], [3.25, 0.408, 21.795], [6.74, 4.29, 23.276], [1.507, 9.493, 21.311], [10.221, 0.286, 19.577], [4.997, 2.996, 22.9], [6.806, 0.206, 19.693], [1.216, 2.032, 18.736], [4.852, 4.465, 19.043], [8.491, 4.244, 21.318], [6.755, 7.098, 23.326], [1.497, 4.243, 21.315], [8.61, 4.555, 19.044], [10.243, 4.29, 23.272], [3.246, 4.293, 23.272], [2.806, 8.451, 19.268], [6.968, 4.027, 15.651], [0.073, 0.78, 16.153], [-0.116, 5.37, 15.864], [4.615, 8.031, 17.174], [2.956, 5.384, 13.902], [4.965, 8.016, 10.008], [1.596, 6.045, 17.61], [4.135, 6.211, 14.544], [8.195, 5.366, 17.226], [6.677, 7.006, 17.069], [5.422, 8.506, 14.649], [10.184, 0.802, 14.845], [4.628, 2.419, 13.401], [3.948, 0.848, 14.906], [2.738, 4.172, 11.235], [0.326, 10.244, 14.181], [3.328, 4.126, 13.463], [2.565, 8.269, 15.665], [4.925, 9.274, 19.111], [2.48, 6.058, 12.61]]}, "run_times": ["melt and quench of 2 cells with the learned potential PET-MAD, 64 runs (164 atoms): 1,966 to 5,581 s each on 4 vCPUs (AMD EPYC, Intel Xeon).", "r²SCAN relaxation, 127 runs (164 atoms): 121 to 955 s each on 16 vCPUs (AMD EPYC, Intel Xeon).", "HSE06 single point, 4 runs (164 atoms): 541 to 671 s each on 16 vCPUs (AMD EPYC)."]}